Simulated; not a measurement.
{"formula": "La3Co2In7", "space_group": "Cmmm", "property": "electric field gradients and quadrupole couplings", "method": {"name": "r²SCAN", "program": "dft", "known_error": "In our tests on 74 crystals, none a known magnet or with a U, 83 quadrupole couplings lay typically 10% from the measured ones, but small ones can be far off, and in four salts with nearly degenerate d orbitals Fe's Mössbauer splittings were mostly 1.6 to 3 times too large."}, "notes": ["The gradients are for atoms at rest. Vzz is the tensor's principal value of largest size. A coupling is the size of eQVzz/h, for the isotope's tabulated quadrupole moment Q (Stone, IAEA, INDC(NDS)-0833, 2021). A site's number counts its element's sites in the structure's order.", "Spin–orbit coupling is left out, which can move the gradients at and beside In. In our tests it moved some heavy elements' by next to nothing, and Bi's in Bi₂Se₃ by over half.", "The gradients are those of the magnetic state, whose order, uneven filling of the orbitals or slight distortion can give a site a gradient or an asymmetry that the structure's symmetry forbids. Where it makes a site's atoms differ, the largest is given. An NQR line leaves out the hyperfine field of that order, which would split it.", "The remaining notes are on the crystal's structure and ground state.", "r²SCAN puts the magnetic metals Cr, Fe and Co too low in energy beside many of their compounds, so one that has been made can seem unstable, most of all where that element is among its competing phases.", "r²SCAN can give a metal moments that are too large, or that the real one lacks, and can choose the wrong order."], "caution": "Some of these results are doubtful; see the notes after them.", "values": {"sites": {"La1": {"Vzz_1e21_V_per_m2": -0.16, "asymmetry": 0.06, "isotope": "139La", "quadrupole_coupling_size_MHz": 0.807, "highest_NQR_line_MHz": 0.173}, "La2": {"Vzz_1e21_V_per_m2": 5.75, "asymmetry": 0.21, "isotope": "139La", "quadrupole_coupling_size_MHz": 28.6, "highest_NQR_line_MHz": 6.11}, "Co": {"Vzz_1e21_V_per_m2": -3.72, "asymmetry": 0.74, "isotope": "59Co", "quadrupole_coupling_size_MHz": 37.8, "highest_NQR_line_MHz": 7.63}, "In1": {"Vzz_1e21_V_per_m2": 12.4, "asymmetry": 0.04, "Vzz_axis": "along b", "isotope": "115In", "quadrupole_coupling_size_MHz": 231, "highest_NQR_line_MHz": 38.5}, "In2": {"Vzz_1e21_V_per_m2": -7.63, "asymmetry": 0.01, "Vzz_axis": "along b (towards a neighbouring Co)", "isotope": "115In", "quadrupole_coupling_size_MHz": 142, "highest_NQR_line_MHz": 23.7}, "In3": {"Vzz_1e21_V_per_m2": 16.9, "asymmetry": 0.32, "Vzz_axis": "along c", "isotope": "115In", "quadrupole_coupling_size_MHz": 316, "highest_NQR_line_MHz": 52.2}, "In4": {"Vzz_1e21_V_per_m2": 17.6, "asymmetry": 0.76, "Vzz_axis": "along a", "isotope": "115In", "quadrupole_coupling_size_MHz": 328, "highest_NQR_line_MHz": 52.0}}}, "structure": {"cell": {"a": 4.648, "b": 28.15, "c": 4.63}, "sites": [["La", "2a", 0, 0, 0], ["La", "4j", 0, 0.3195, 0.5], ["Co", "4i", 0, 0.1298, 0], ["In", "2c", 0.5, 0, 0.5], ["In", "4i", 0, 0.2204, 0], ["In", "4i", 0, 0.4123, 0], ["In", "4j", 0, 0.0871, 0.5]], "relaxed_in": "r²SCAN", "starting_structure": "a calculated one from the Open Quantum Materials Database"}, "ground_state": {"method": "r²SCAN", "program": "dft", "energy_above_hull_meV_per_atom": 124, "magnetic_order": "antiferromagnetic"}, "notes_on_the_results": {"notes": ["By Löwdin's projections, In1's p orbital along the axis of Vzz holds 0.54 electrons, and the two across it 0.69 each on average; In3's p orbital along the axis of Vzz holds 0.58 electrons, and the two across it 0.79 each on average; In4's p orbital along the axis of Vzz holds 0.58 electrons, and the two across it 0.80 each on average. These counts move charge from anions to cations, so they compare only between sites with like neighbours, and to about 0.03 electron. In our tests such counts followed large changes of a gradient, but not always those of about 10%.", "At La1, La2 and Co, a coarser mesh of k-points may change the gradient by up to a quarter, or by 0.04 × 10²¹ V/m² where it is small.", "The remaining notes are on the crystal's structure and ground state.", "In its magnetic order, a distortion shifts atoms by up to 0.02 Å, which is averaged out in the structure that is given."]}, "run_times": {"this_property": ["r²SCAN single point with electric field gradients, with its SCF unconverged, 2 runs (24 atoms, 384 k-points, spin-polarised): 20 to 27 min each on 16 vCPUs (Intel Xeon).", "r²SCAN single point with electric field gradients (24 atoms, 384 k-points, spin-polarised): 28 min on 32 vCPUs (Intel Xeon).", "r²SCAN single point with electric field gradients (24 atoms, 180 k-points, spin-polarised): 67 s on 16 vCPUs (AMD EPYC).", "r²SCAN single point (24 atoms, 180 k-points, spin-polarised): 87 s on 16 vCPUs (AMD EPYC).", "Together these used 28 vCPU-hours."]}}